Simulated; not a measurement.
{"formula": "LiAc2PuS5", "space_group": "Cmc2_1", "property": "relaxed structure and formation energy", "method": {"name": "r²SCAN", "program": "dft", "known_error": "On compounds of Pa to Cm in our tests, with or without rVV10, it missed over 50 measured formation enthalpies by 0.07 to 0.08 eV per atom and 147 volumes by 2.2% on average."}, "notes": ["A learned potential took the relaxation's first steps, and DFT finished it. No distortion of lower symmetry was looked for, except any that an order of spins or orbitals brings, so the crystal may be unstable against one.", "The values with spin–orbit coupling rest on a further run, with no atom moved and the spins started along c. All the others leave it out. With Pa to Cm we haven't tested the coupling's effect on the formation energy against measurement, and it can differ much between functionals and between programs.", "The hull is built from a list of measured and predicted phases of these elements, in the same method. Most of those were relaxed by a learned potential and then loosely by DFT, which in a few left the potential's cell as it was.", "In our tests the cohesive energies of Th to Cm missed by up to 1 eV per atom.", "The density takes Pu's mass number as 244.", "A label such as Ac1 counts that element's sites, in the structure's order.", "The formation energy is relative to bcc Li, fcc Ac, distorted δ-Pu (not its usual form, antiferromagnetic in r²SCAN, unlike the real metal) and orthorhombic S₈.", "Our list of phases has no other structure of this formula, so none was compared.", "A partly filled 5f shell has several states in r²SCAN, and a calculation can end in one that is up to 0.1 eV per atom above the lowest, with another gap and another ranking of the magnetic orders.", "The moments on plutonium are the spins alone, without the orbital moment, which opposes the spin and is usually as large or larger. The real moments on plutonium, and their order, may be quite different, or they may vanish. With five 5f electrons plutonium's real moment is about 1 μB at most, and with six it is zero, so a larger spin here doesn't mean a larger real moment.", "Actinium and plutonium have no stable isotopes, so this crystal is radioactive.", "Its band edges weren't searched for again with spin–orbit coupling, so its gap with that may be too wide. Its two gaps alone don't show whether spin–orbit coupling has inverted the bands.", "With spin–orbit coupling a gap in r²SCAN is usually too narrow, unless the bands are inverted, so it needn't be nearer the real one than the gap without.", "r²SCAN can choose the wrong magnetic order, or give one to a crystal that really has none."], "structure": {"cell": {"a": 4.18, "b": 17.132, "c": 12.278}, "sites": [["Li", "4a", 0, 0.0138, 0], ["Ac", "4a", 0, 0.3773, 0.1805], ["Ac", "4a", 0, 0.3887, 0.7952], ["Pu", "4a", 0, 0.3039, 0.4792], ["S", "4a", 0, 0.0022, 0.1963], ["S", "4a", 0, 0.1382, 0.4808], ["S", "4a", 0, 0.1961, 0.1325], ["S", "4a", 0, 0.2088, 0.8254], ["S", "4a", 0, 0.4553, 0.4195]], "relaxed_in": "r²SCAN", "before_relaxation": {"source": "a calculated one from the Alexandria database", "space_group": "Cmc2_1", "cell": {"a": 4.17, "b": 17.043, "c": 12.215}, "sites": [["Li", "4a", 0, 0.0179, 0], ["Ac", "4a", 0, 0.3753, 0.1772], ["Ac", "4a", 0, 0.3899, 0.7926], ["Pu", "4a", 0, 0.3018, 0.4752], ["S", "4a", 0, 0.0004, 0.1963], ["S", "4a", 0, 0.138, 0.4786], ["S", "4a", 0, 0.1934, 0.1262], ["S", "4a", 0, 0.2096, 0.8242], ["S", "4a", 0, 0.4533, 0.4174]]}}, "values": {"formation_energy_eV_per_atom": -2.253, "energy_above_hull_meV_per_atom": 15, "cohesive_energy_eV_per_atom": 5.21, "band_gap_eV": 0.63, "gap_is_direct": false, "least_direct_gap_eV": 0.64, "density_g_per_cm3": 6.54, "volume_Å3_per_atom": 24.42, "magnetic_order": "antiferromagnetic", "kind_of_order_is_decided_in_this_method": true, "net_moment_μB_per_formula_unit": 0.0, "formation_energy_with_spin_orbit_eV_per_atom": -2.243, "band_gap_with_spin_orbit_eV": 0.39, "dimensions_of_bonding": 3, "is_polar": true, "nearest_neighbours_Å": {"Li–S": 2.37, "Pu–S": 2.69, "Ac–S": 3.0}, "neighbours": {"Li": "4 S (2 at 2.37, 1 at 2.42 and 1 at 2.61 Å) [LiS₄, with angles of 90, 101, 116 and 124°]", "Ac1 and Ac2": "8 S at 3.00 to 3.24 Å", "Pu": "6 S at 2.69 to 2.84 Å [PuS₆ octahedron, angles 84 to 100°]", "S1": "1 Li at 2.42 Å and 4 Ac (2 at 3.00 and 2 at 3.06 Å)", "S2": "1 Li at 2.61 Å, 1 Pu at 2.84 Å and 4 Ac (2 at 3.13 and 2 at 3.23 Å)", "S3 and S4": "2 Pu at 2.81 to 2.83 Å and 3 Ac at 3.10 to 3.24 Å", "S5": "2 Li at 2.37 Å (124° apart), 1 Pu at 2.69 Å and 2 Ac at 3.08 and 3.22 Å"}, "shortest_distances_of_other_pairs_Å": {"Li–Pu": 3.77, "Li–Ac": 3.84, "Ac–Pu": 3.88}, "lowest_mixture_of_other_formulas": [{"formula": "LiAcS2", "space_group": "P2_1/c", "share_of_atoms": 0.444, "formation_energy_eV_per_atom": -2.164, "structure_is_from": "Alexandria"}, {"formula": "Ac2S3", "space_group": "Pnma", "share_of_atoms": 0.278, "formation_energy_eV_per_atom": -2.536, "structure_is_by_analogy": true}, {"formula": "Pu2S3", "space_group": "Pnma", "share_of_atoms": 0.278, "formation_energy_eV_per_atom": -2.167, "structure_is_by_analogy": true}], "energy_above_that_mixture_meV_per_atom": 15}, "notes_on_the_results": {"notes": ["Through its 4 S, Li shares edges with 4 Ac, and corners with 2 Li (Li–S–Li 124°), 4 Ac and 3 Pu. Through its 8 S, Ac1 shares faces with 3 Ac and 1 Pu, edges with 2 Li, 3 Ac and 2 Pu, and corners with 2 Li, 4 Ac and 2 Pu. Through its 8 S, Ac2 shares faces with 3 Ac, edges with 2 Li, 3 Ac and 3 Pu, and corners with 2 Li, 4 Ac and 3 Pu. Through its 6 S, Pu shares a face with 1 Ac, edges with 5 Ac and 2 Pu, and corners with 3 Li and 5 Ac.", "Its gap is called direct or indirect in the zone of the magnetic cell, which is twice as large as the crystal's primitive cell and folds its bands. r²SCAN puts the filled 5f levels of plutonium too high and the empty ones too low, so the real gap may be much wider than r²SCAN's."]}, "run_times": {"relaxation_and_ground_state": ["The learned potential PET-OMat, first guess at the structure, which DFT may not use (18 atoms): 6 s on 4 vCPUs (AMD EPYC).", "r²SCAN single point (18 atoms, 24 k-points, spin-polarised): 3.0 min on 4 vCPUs (Intel Xeon).", "r²SCAN single point, 12 runs (spin-polarised): from 41 s (18 atoms, 80 k-points, light settings) to 37 min (36 atoms, 48 k-points) on 16 vCPUs (Intel Xeon), summing to 69 min.", "r²SCAN relaxation (18 atoms, 81 k-points, spin-polarised, 9 steps): 8.7 min on 16 vCPUs (Intel Xeon).", "r²SCAN relaxation (36 atoms, 24 k-points, spin-polarised, 7 steps): 51 min on 32 vCPUs (Intel Xeon).", "r²SCAN relaxation, with its SCF unconverged (36 atoms, 24 k-points, spin-polarised): 8.6 min on 16 vCPUs (Intel Xeon).", "r²SCAN single point with band energies, 4 runs (36 atoms, spin-polarised): from 16 min (12 k-points, bands at 14 k-points) to 69 min (48 k-points, bands at 87 k-points) on 16 vCPUs (Intel Xeon), summing to 2.2 h.", "r²SCAN+SOC single point with band energies (36 atoms, 12 k-points, bands at 14 k-points): 25 min on 16 vCPUs (Intel Xeon).", "Together these used 93 vCPU-hours."]}}